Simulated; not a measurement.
{"formula": "SrMg2Pd2", "space_group": "I4/mmm", "property": "plasma frequency and Fermi velocity", "method": {"name": "r²SCAN", "program": "The DFT code and BoltzTraP2 26.3.1", "known_error": "In our tests on 28 metals, its plasma frequencies missed the measured ones by 13% in the median and were mostly too high, most of all in the magnets Fe and FeSn, at 1.7 and 2.6 times the measured."}, "notes": ["BoltzTraP2 interpolated the bands from 180 irreducible k-points. The sums over the Fermi surface are at 300 K, without spin–orbit coupling. The plasma frequency is Drude's, unscreened. All electrons are taken to have one mean free path λ, which isn't calculated. Correlations that make electrons heavier are left out."], "structure": {"cell": {"a": 4.31, "c": 11.889}, "sites": [["Sr", "2a", 0, 0, 0], ["Mg", "4d", 0, 0.5, 0.25], ["Pd", "4e", 0, 0, 0.3865]], "relaxed_in": "r²SCAN", "starting_structure": "a calculated one from the Open Quantum Materials Database"}, "values": {"plasma_frequency_eV": 5.15, "rms_fermi_velocity_1e5_m_per_s": 8.09, "resistivity_times_mean_free_path_1e-16_ohm_m2": 15.7, "lowest_plasma_frequency_eV": 4.92, "highest_plasma_frequency_eV": 5.6, "resistivity_times_mean_free_path_along_best_axis_1e-16_ohm_m2": 13.8, "resistivity_times_mean_free_path_along_worst_axis_1e-16_ohm_m2": 16.9}, "ground_state": {"method": "r²SCAN", "program": "dft", "energy_above_hull_meV_per_atom": 29, "magnetic_order": "none"}, "notes_on_the_results": {"notes": ["The plasma frequency is 4.92 eV in the ab plane and 5.60 along c, with a root mean square of 5.15. On their own k-mesh, these sums have 0.34 states per eV and atom at the Fermi level.", "The resistivity times λ is 16.9 × 10⁻¹⁶ Ω m² in the ab plane and 13.8 along c, with a harmonic mean of 15.7."]}, "run_times": {"this_property": ["r²SCAN single point with band energies, 3 runs (5 atoms, 400 k-points): from 12 s (bands at 87 k-points) to 15 s (bands at 180 k-points) on 4 vCPUs (AMD EPYC), summing to 41 s.", "BoltzTraP2, band interpolation and Boltzmann transport, 2 runs (5 atoms, 3 bands): 12 s (87 irreducible k-points) and 13 s (180 irreducible k-points) on 4 vCPUs (AMD EPYC).", "Together these used 4.4 vCPU-minutes."]}}